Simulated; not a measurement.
{"formula": "Nb2SiTe4", "space_group": "P2_1/c", "property": "point defect", "of": {"defect": "I on Te's site", "site": ["Te", "4e", 0.1156, 0.733, 0.8808]}, "method": {"name": "HSE06 supercell at one k-point, with the atoms held where r²SCAN+rVV10 left them after a search in PBEsol, and corrected for its size", "program": "VASP 6.6.1, with our DFT code for the band gap and the permittivities, our DFT code for the step to the valence-band top, and pydefect 0.10.1 for the correction", "known_error": "Twenty donors' levels were 0.13 eV from measured ones on average, but the eight deeper than 0.1 eV were 0.3 off and the worst 1.2. Any check of this hybrid's levels against measurement, here or in the notes, used r²SCAN's step from the supercell's highest filled level to the valence-band top. None was repeated with the hybrid's own step, which is used here. That step is calculated in our DFT code, and is taken to be the same in VASP."}, "notes": ["Only the nearest neighbours are listed, so longer bonds may be left out."], "caution": "Some of these results are doubtful; see the notes after them.", "values": {"host_band_gap_eV": 0.38, "stable_charges": [1, 0], "further_charges_may_be_stable": true, "transition_levels": [{"charges": "+1/0", "above_valence_band_eV": null, "below_conduction_band_eV": null}]}, "structure": {"cell": {"a": 6.36, "b": 7.924, "c": 15.003, "beta": 106.88}, "sites": [["Nb", "4e", 0.1466, 0.0367, 0.2497], ["Nb", "4e", 0.3536, 0.7124, 0.2501], ["Si", "4e", 0.2499, 0.1255, 0.7503], ["Te", "4e", 0.0631, 0.2347, 0.881], ["Te", "4e", 0.1156, 0.733, 0.8808], ["Te", "4e", 0.3845, 0.5176, 0.6188], ["Te", "4e", 0.4362, 0.017, 0.6193]], "relaxed_in": "r²SCAN+rVV10", "starting_structure": "a calculated one from the Materials Project"}, "ground_state": {"method": "r²SCAN+rVV10", "program": "our DFT code", "energy_above_hull_meV_per_atom": 0, "magnetic_order": "none"}, "notes_on_the_results": {"notes": ["Charges from +1 to −1 were calculated, in a supercell of 56 atoms whose images lie 10.2 Å apart. There, at one mean-value k-point, away from Γ, VASP relaxed twelve defect structures with PBEsol, and then, with r²SCAN+rVV10, the best at each charge that the defect held. A relaxation stops, often at its first step in the second functional, once it is predicted to gain under 4 meV more in the first or 8 meV in the second, and that gain is counted. One that runs out of steps may have up to 50 meV left. The size correction (after Kumagai and Oba) uses a static permittivity of 9 to 23 by axis, from our DFT code's perturbation theory with r²SCAN. That functional gives this crystal a direct gap of only 0.41 eV, so the permittivity is a rough one, from a coarse k-mesh that avoids the points of high symmetry. Of three sites it is on the one that is lowest at a charge of +1, by 0.00 and 0.01 eV in PBEsol. Its other charges were started only there, and on another site its levels may differ. Of the four sites that Te has, only three were calculated.", "VASP then ran HSE06 on three of the defect's structures and on the perfect cell, with the atoms held. Those are the states that were stable in r²SCAN or might become so, and the hybrid hasn't tested any other charge. The valence-band top is the perfect cell's highest level, moved by HSE06's own step from its k-point to the true top, and the gap of 0.4 eV is HSE06's by our DFT code. These values leave out spin–orbit coupling, which hardly changes the ground state's gap. The step from the perfect cell's highest filled level to the valence-band top is 0.38 eV, by two HSE06 runs in our DFT code on r²SCAN+rVV10's structures: the perfect supercell at its one k-point, and the crystal's own cell on a k-mesh. Having only one k-point shifts that level, usually downwards through the exact exchange, and counting the step from it cancels that error.", "A carrier is widely spread in the hybrid. In so small a cell its exchange with itself and the size correction then make its level too deep, so that isn't settled.", "As the Fermi level rises through the gap, the defect's charge goes from +1 to 0. (+1/0) isn't settled, and came out 0.19 eV above the valence-band top and 0.18 eV below the conduction-band bottom. No negative state was found to be stable in the gap (though the crossing (0/−1) lies only 0.13 eV inside the conduction band).", "Counting from the valence-band top, the study from r²SCAN+rVV10's energies, in the same gap, has (+1/0) at 0.26 eV.", "At a charge of +1, it has 3 Nb at 2.85 to 2.98 Å, 1 Si at 2.88 Å and 1 Te at 3.34 Å, where Te had 1 Si at 2.71 Å, 3 Nb at 2.84 to 2.95 Å and 1 Te at 3.33 Å. At a charge of 0, with one unpaired electron and 58% of the atoms' spin on five Nb, it has 3 Nb at 2.86 to 2.98 Å, 1 Si at 2.90 Å and 1 Te at 3.33 Å, where Te had 1 Si at 2.71 Å, 3 Nb at 2.84 to 2.95 Å and 1 Te at 3.33 Å.", "At a charge of 0 a carrier has a wide orbital, which in so small a cell gains up to 0.09 eV too much by exchange with itself, so it may be bound that much less.", "At a charge of −1 the extra electrons spread widely from each of the search's usual starting structures that settled in PBEsol, whose conduction band lies too low. So four distorted starting structures were relaxed again at a k-point where that band lies 0.37 eV higher. None gave a settled structure with those electrons localised in the gap. A DX centre isn't ruled out.", "The remaining notes are on the crystal's structure and ground state.", "The ground state's band edges weren't searched for again with spin–orbit coupling, so its gap with that may be too wide.", "In r²SCAN+rVV10, a gap as narrow as this crystal's is often half the real one, or less."]}, "run_times": {"this_property": ["Our DFT code, r²SCAN single point (28 atoms, 18 k-points): 20 s on 4 vCPUs (AMD EPYC).", "Our DFT code, r²SCAN single point (28 atoms, 60 k-points): 23 s on 16 vCPUs (AMD EPYC).", "Our DFT code, r²SCAN single point with band energies, 2 runs (28 atoms, 36 k-points): 29 s (bands at 26 k-points) and 50 s (bands at 92 k-points) on 16 vCPUs (AMD EPYC).", "Our DFT code, HSE06 single point with band energies, 3 runs (28 atoms, 16 k-points): from 5.5 min (bands at 3 k-points) to 8.8 min (bands at 9 k-points) on 32 vCPUs (AMD EPYC), summing to 23 min.", "Our DFT code, HSE06 single point (28 atoms, 16 k-points): 3.8 min on 32 vCPUs (AMD EPYC).", "Our DFT code, r²SCAN single point with band energies (28 atoms, 30 k-points, bands at 4 k-points): 14 s on 16 vCPUs (AMD EPYC).", "Our DFT code, r²SCAN DFPT permittivity and Born charges with their ground state (28 atoms, 18 k-points): 17 min on 16 vCPUs (AMD EPYC).", "Our DFT code, r²SCAN DFPT Γ-point phonons with their ground state (28 atoms, 18 k-points): 2.8 h on 16 vCPUs (AMD EPYC).", "pydefect, finite-size charge corrections, 14 runs: 2 to 4 s each on 4 vCPUs, summing to 43 s.", "Our DFT code, HSE06 single point of the perfect supercell for the step to the valence-band top (56 atoms, 1 k-point): 58 s on 16 vCPUs (Intel Xeon).", "Our DFT code, HSE06 single point with band edges for the step to the valence-band top (28 atoms, 32 k-points): 1.8 min on 16 vCPUs (Intel Xeon).", "Its runs, timed or not, include those on the perfect crystal, and the semilocal search for the defect's structures."]}}